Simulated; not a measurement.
{"material": "amorphous Hf₅₁Si₃₇Al₁₂ oxide", "family": "amorphous high-κ oxides", "design": {"base": "Hf", "second": "Al", "second_percent": 12, "third": "Si", "third_percent": 37, "fourth": null, "fourth_percent": 0, "nitrogen": 0}, "nominal_atomic_percent": {"Al": 4.08, "Hf": 17.35, "O": 65.99, "Si": 12.59}, "method": "One cell of this glass, which learned potentials quenched from the melt and DFT then relaxed. One cell's values scatter about the glass's. Springs kept the hot anions from pairing. So fast a quench leaves more disorder than a real glass has, and the composition may really crystallise or unmix. VASP then calculated the cells in r²SCAN+rVV10 at one k-point, without spin. A cell counts as relaxed if no force is over 0.15 eV/Å. A learned potential proposes how the ions follow a strain or a field, and directions in which it slides are pinned. That can leave one cell's modulus a fifth too high. The moduli are Voigt's averages, an upper bound. Neighbours are counted within 1.32 times the cation's usual distance to its three nearest anions, and their means are over the cations. The mean bond length averages each kind of bond's median. The formation energy is from the elements' crystals and molecules, whose runs had their own cutoff and k-meshes, with no correction. The electrons' responses are plain r²SCAN's. The spectrum is of independent electrons on a finer mesh, with the empty bands raised by HSE06's shift. Tauc's line is fitted where α is 30,000 to 200,000 per cm, and no gap is given where it ends well below the cells' lowest transitions. The index is at 633 nm, from ε∞ in a finite field, with that spectrum's dispersion.", "check_against_measurements": {"summary": "Against measurements on dense films and bulk glasses of oxides and oxynitrides, this method's mean error, and its root-mean-square error in a change, were: density 1% low and 5% (45 cases); Young's modulus 18% low and 21% (29 cases); index 1% high and 3% (34 cases); dielectric constant κ 3% low and 37% (76 cases); Tauc gap 13% low and 23% (31 cases, and 1 with no value). Over amorphous materials of all sorts, they were 1% high and 2% for 50 bond lengths, and 1% high and 13% for 53 coordination numbers. No formation energy or thermal conductivity was compared.", "properties": {"density": {"bar": "met", "least_change_taken_as_resolved": "12%"}, "Young's modulus": {"bar": "missed, with an error in a change of 21% (23% among films), against a bar of 11% and 64% for predicting no change", "least_change_taken_as_resolved": "26%"}, "refractive index": {"bar": "missed, with an error in a change of 4.1% among films, against a bar of 3.5% and 19% for predicting no change", "least_change_taken_as_resolved": "7%"}, "dielectric constant κ": {"bar": "missed, with an error in a change of 37% (45% among films), against a bar of 15% and 90% for predicting no change", "least_change_taken_as_resolved": "57%"}, "Tauc gap": {"bar": "missed, with an error in a change of 23%, against a bar of 9% and 39% for predicting no change", "least_change_taken_as_resolved": "26%"}, "mean bond length": {"bar": "missed, with an error in a change of 2.7% among films, against a bar of 2% and 22% for predicting no change", "least_change_taken_as_resolved": "4%"}, "mean coordination number": {"bar": "missed, with an error in a change of 13% (15% among films), against a bar of 10% and 69% for predicting no change", "least_change_taken_as_resolved": "17%"}}}, "atoms_in_the_cell": {"Al": 4, "Hf": 17, "O": 66, "Si": 13}, "density_g_per_cm3": 5.853, "youngs_modulus_gpa": 99.017, "mean_coordination": 5.059, "mean_bond_length_angstrom": 1.919, "formation_energy_ev_per_atom": -3.337, "bulk_modulus_gpa": 93.089, "shear_modulus_gpa": 37.429, "failures": [], "structure_from_the_learned_potential": {"cubic_cell_side_angstrom": 10.921, "positions_angstrom": {"Al": [[4.201, 10.395, 9.44], [0.436, 9.374, 0.567], [6.163, 4.23, 5.118], [1.208, 0.632, 8.982]], "Hf": [[6.802, 9.124, 3.765], [6.336, 1.148, 3.111], [8.609, 6.405, 3.939], [3.391, 10.57, 1.996], [4.593, 7.821, 0.282], [2.896, 10.684, 6.153], [0.599, 3.674, 8.364], [3.377, 3.04, 1.461], [9.083, 2.739, 4.786], [3.613, 8.205, 4.081], [4.296, 4.546, 8.133], [5.198, 8.23, 7.253], [8.047, 2.562, 0.686], [0.6, 1.477, 0.775], [8.751, 7.605, 0.814], [8.599, 8.191, 6.878], [10.784, 4.538, 2.117]], "O": [[6.691, 0.032, 5.017], [7.828, 9.414, 0.444], [0.881, 5.562, 0.775], [3.78, 6.184, 4.364], [5.536, 2.641, 4.585], [4.045, 1.503, 2.99], [7.992, 10.586, 2.87], [5.168, 3.764, 1.996], [3.208, 10.199, 4.201], [9.773, 7.353, 8.216], [8.002, 2.312, 3.266], [0.927, 2.249, 9.841], [5.554, 0.506, 9.525], [8.132, 8.214, 4.939], [1.452, 7.792, 8.489], [10.056, 3.15, 0.909], [7.804, 6.736, 10.271], [6.866, 7.151, 7.814], [5.43, 10.222, 2.709], [2.37, 3.927, 7.758], [7.0, 9.45, 7.204], [5.512, 5.654, 9.443], [9.422, 0.798, 0.964], [8.41, 6.007, 6.07], [3.753, 8.364, 2.116], [3.256, 1.665, 5.676], [6.867, 1.253, 7.389], [7.914, 4.839, 8.42], [6.533, 1.444, 1.227], [1.663, 7.945, 4.016], [1.448, 6.46, 6.239], [2.762, 0.006, 8.447], [10.03, 1.13, 5.294], [9.554, 9.948, 6.929], [10.78, 7.853, 10.603], [7.608, 2.269, 9.727], [3.749, 6.598, 7.696], [2.984, 6.868, 10.739], [1.234, 5.399, 3.836], [7.607, 7.672, 2.561], [9.945, 9.225, 1.632], [6.71, 5.191, 3.654], [9.971, 3.877, 6.959], [4.855, 10.385, 6.9], [1.006, 10.339, 6.025], [1.373, 2.967, 2.043], [3.118, 8.546, 6.439], [2.83, 1.297, 0.696], [0.335, 5.455, 9.149], [7.671, 3.633, 5.947], [5.181, 4.723, 6.417], [5.429, 8.29, 5.077], [0.192, 1.206, 7.667], [1.368, 10.399, 1.718], [5.243, 2.929, 8.665], [4.788, 8.684, 9.169], [0.512, 10.662, 10.298], [3.142, 3.644, 3.958], [9.606, 6.225, 2.108], [7.498, 4.435, 1.186], [3.044, 5.242, 1.998], [10.28, 7.078, 4.769], [5.585, 6.376, 1.35], [3.887, 9.823, 0.179], [9.719, 4.377, 3.905], [3.039, 4.178, 10.694]], "Si": [[0.887, 6.785, 4.745], [6.313, 1.752, 8.885], [8.716, 10.33, 1.444], [2.848, 5.184, 3.607], [2.434, 5.516, 0.466], [6.413, 10.853, 6.609], [8.546, 4.673, 6.953], [0.123, 7.079, 9.141], [3.942, 2.333, 4.432], [7.01, 6.058, 9.047], [2.373, 7.314, 7.252], [10.584, 0.171, 6.476], [6.204, 5.005, 1.983]]}}, "structure_relaxed_by_dft": {"cubic_cell_side_angstrom": 10.899, "positions_angstrom": {"Al": [[4.197, 10.38, 9.434], [0.43, 9.354, 0.574], [6.143, 4.228, 5.113], [1.205, 0.638, 8.967]], "Hf": [[6.787, 9.105, 3.744], [6.312, 1.151, 3.096], [8.589, 6.397, 3.933], [3.36, 10.552, 2.01], [4.596, 7.833, 0.28], [2.906, 10.671, 6.164], [0.582, 3.638, 8.328], [3.377, 3.038, 1.45], [9.07, 2.737, 4.765], [3.597, 8.197, 4.081], [4.276, 4.527, 8.136], [5.203, 8.212, 7.233], [8.032, 2.563, 0.714], [0.588, 1.481, 0.784], [8.738, 7.577, 0.812], [8.593, 8.166, 6.848], [10.773, 4.54, 2.114]], "O": [[6.69, 0.039, 4.999], [7.792, 9.379, 0.422], [0.886, 5.548, 0.757], [3.778, 6.171, 4.353], [5.521, 2.643, 4.568], [4.022, 1.496, 2.993], [7.957, 10.566, 2.845], [5.163, 3.761, 2.015], [3.201, 10.19, 4.206], [9.762, 7.35, 8.2], [8.001, 2.306, 3.222], [0.919, 2.245, 9.827], [5.56, 0.5, 9.506], [8.105, 8.197, 4.915], [1.461, 7.764, 8.489], [10.038, 3.142, 0.921], [7.807, 6.694, 10.251], [6.863, 7.132, 7.803], [5.403, 10.2, 2.701], [2.355, 3.902, 7.736], [6.997, 9.421, 7.185], [5.505, 5.625, 9.435], [9.388, 0.794, 0.942], [8.357, 5.981, 6.048], [3.732, 8.346, 2.115], [3.243, 1.674, 5.68], [6.885, 1.251, 7.38], [7.904, 4.811, 8.396], [6.492, 1.447, 1.207], [1.646, 7.931, 4.021], [1.464, 6.427, 6.237], [2.763, 0.013, 8.435], [10.059, 1.143, 5.242], [9.515, 9.95, 6.88], [10.762, 7.826, 10.593], [7.611, 2.282, 9.72], [3.758, 6.578, 7.693], [2.99, 6.873, 10.709], [1.22, 5.393, 3.821], [7.581, 7.646, 2.545], [9.908, 9.206, 1.625], [6.694, 5.19, 3.658], [9.949, 3.855, 6.905], [4.86, 10.365, 6.881], [1.015, 10.307, 6.034], [1.373, 2.972, 2.034], [3.116, 8.531, 6.438], [2.815, 1.292, 0.7], [0.321, 5.425, 9.124], [7.642, 3.604, 5.92], [5.162, 4.705, 6.417], [5.413, 8.278, 5.067], [0.186, 1.218, 7.649], [1.336, 10.388, 1.739], [5.238, 2.913, 8.643], [4.785, 8.674, 9.155], [0.524, 10.632, 10.277], [3.12, 3.635, 3.931], [9.621, 6.243, 2.124], [7.5, 4.448, 1.208], [3.038, 5.229, 1.983], [10.242, 7.059, 4.833], [5.567, 6.373, 1.351], [3.868, 9.815, 0.189], [9.696, 4.376, 3.892], [3.058, 4.179, 10.649]], "Si": [[0.873, 6.767, 4.757], [6.324, 1.749, 8.875], [8.678, 10.307, 1.416], [2.838, 5.179, 3.592], [2.44, 5.516, 0.448], [6.422, 10.832, 6.596], [8.519, 4.643, 6.924], [0.124, 7.052, 9.131], [3.925, 2.336, 4.427], [7.001, 6.031, 9.029], [2.381, 7.29, 7.249], [10.569, 0.18, 6.445], [6.193, 5.01, 1.993]]}}, "run_times": ["melt and quench on the learned potential PET-MAD-S 1.6 (with VASP's single points, to correct its pressure), 6 runs (97 to 100 atoms): 5,259 to 11,950 s each on 4 vCPUs (AMD EPYC).", "r²SCAN+rVV10 relaxation in VASP, 6 runs (97 to 100 atoms): 222 to 685 s each on 16 vCPUs (AMD EPYC, Intel Xeon).", "r²SCAN response to a field in VASP, 4 runs (97 to 100 atoms): 669 to 1,585 s each on 16 vCPUs (AMD EPYC, Intel Xeon).", "r²SCAN+rVV10 force constants in VASP, 4 runs (97 to 100 atoms): 601 to 710 s each on 16 vCPUs (AMD EPYC, Intel Xeon).", "r²SCAN+rVV10 elastic constants in VASP, 6 runs (97 to 100 atoms): 646 to 1,254 s each on 16 vCPUs (AMD EPYC, Intel Xeon).", "HSE06 levels in VASP, 4 runs (97 to 100 atoms): 110 to 229 s each on 16 vCPUs (AMD EPYC, Intel Xeon).", "r²SCAN optical spectrum in VASP, 4 runs (97 to 100 atoms): 458 to 823 s each on 16 vCPUs (AMD EPYC)."]}